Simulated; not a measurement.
{"formula": "Ru2B3", "space_group": "P6_3/mmc", "property": "phonon-limited electrical resistivity", "method": {"name": "Harmonic phonons and their coupling to the electrons by linear response in r²SCAN, without spin–orbit coupling, and then the Boltzmann equation, whose result our own script scales to the converged plasma energy", "program": "dft", "known_error": "In our tests it gave 0.35 to 1.6 times the measured resistivities of 37 compounds, and typically 0.85 times."}, "notes": ["The mesh of phonons stands for a supercell 12 Å wide. The electrons' smearing of 0.4 eV, with which the phonons were calculated, can hide a weak charge-density wave. For the sums over the Fermi surface, the phonons and their coupling were interpolated onto a much denser mesh.", "The resistivity that is given without an axis is the inverse of the conductivity's mean over directions, the mean free path is a mean too, and the plasma energy a root mean square.", "In our tests on 20 superconductors, λ in r²SCAN was typically 1.5 times the value inferred from experiment."], "structure": {"cell": {"a": 2.91, "c": 12.758}, "sites": [["Ru", "4f", "1/3", "2/3", 0.6399], ["B", "2c", "1/3", "2/3", 0.25], ["B", "4f", "1/3", "2/3", 0.0309]], "relaxed_in": "r²SCAN", "starting_structure": "a measured one from the Crystallography Open Database"}, "values": {"resistivity_300K_microohm_cm": 5.1, "resistivity_by_axis_300K_microohm_cm": {"a": 4.3, "c": 8.3}, "resistivity_rise_300K_percent_per_K": 0.47, "resistivity_77K_microohm_cm": 0.35, "resistivity_of_8nm_wire_along_best_of_three_axes_300K_microohm_cm": 13, "current_weighted_mean_free_path_300K_nm": 31, "drude_lifetime_300K_fs": 40, "electronic_thermal_conductivity_by_wiedemann_franz_300K_W_per_m_K": 140, "plasma_energy_eV": 4.9, "plasma_energy_by_axis_eV": {"a": 5.2, "c": 4.3}, "root_mean_square_fermi_speed_1e6_m_per_s": 0.68, "states_of_both_spins_at_fermi_level_per_eV_per_atom": 0.18, "electron_phonon_coupling_lambda": 0.13, "transport_electron_phonon_coupling": 0.13, "phonon_energy_below_which_half_of_the_transport_coupling_lies_meV": 32, "phonon_energy_below_which_half_of_the_resistivity_at_77K_lies_meV": 25}, "ground_state": {"method": "r²SCAN", "program": "dft", "energy_above_hull_meV_per_atom": 0, "magnetic_order": "none"}, "notes_on_the_results": {"notes": ["In μΩ cm, the resistivity is 1207 times the transport coupling, λ_tr, over the square of the plasma energy in eV, times 0.79 for how fully 300 K excites the phonons, and times 0.98 for the rest: the current favours the states that scatter least, and the bands change within kT of the Fermi level. The rise with temperature and the value at 77 K are by Ziman's formula, which at 77 K lay 10 to 80% above the full Boltzmann equation in our tests.", "The wire is a square one along a, the best of three directions at right angles, whose walls scatter every electron diffusely. Wires in other directions may differ: in our two tests on cubic metals, they gave up to 7% more in NiAl, and about twice as much in ReO₃.", "The mean free path isn't scaled to the converged plasma energy, and its convergence with the mesh for the Fermi surface wasn't checked. With an eighth of the points on the mesh for the Fermi surface, the resistivity comes out 2% higher, and changes by up to 3% along single directions, and the wire's differs by 3%. The full mesh's density of states is within 3% of the converged one. The phonons' own mesh wasn't refined. At q = (0, 0, 0.5) and q = (0.5, 0, 0.5) in the reciprocal axes of the cell that is given, where a distortion would double the primitive cell, the phonons are merely interpolated, so an instability there could be missed."]}, "run_times": {"this_property": ["r²SCAN single point, 2 runs (10 atoms): 6 s (128 k-points) and 13 s (1,156 k-points) on 4 vCPUs (AMD EPYC).", "r²SCAN relaxation (10 atoms, 507 k-points, 5 steps): 9 s on 4 vCPUs (AMD EPYC).", "r²SCAN DFPT electron–phonon coupling with its ground state, Boltzmann resistivity and Eliashberg equations (10 atoms, 432 k-points, 16-point q-mesh, 8,192-point fine k- and q-mesh): 28 min on 60 vCPUs (Intel Xeon).", "Together these used 28 vCPU-hours."]}}